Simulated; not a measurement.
{"formula": "Cu2Au", "space_group": "Pnma", "property": "optical response and colour of a metal", "method": {"name": "r²SCAN", "program": "dft", "known_error": "In our tests on 21 metals, its reflectance near 633 nm missed the measured one by 4 percentage points in the median, but by 19 to 28 in copper, TiN and AuAl₂, and in an earlier test by 38 in VN."}, "notes": ["The spectrum is that of independent particles, without local fields or spin–orbit coupling. The free electrons' damping isn't calculated, but taken as 0.1 eV. The transitions between bands are smeared by 0.1 eV, and their lifetimes, which would smooth peaks and dips, are left out.", "A reflectance is a flat surface's at normal incidence, and the colour is that of its mirror reflection in daylight. They and ε are means over polarisations. The film is free-standing and has that mean ε, and the sunlight is AM1.5G. The sphere is far smaller than the wavelength, and a value for a range is a mean over photon energy.", "r²SCAN puts the filled d bands of Cu and Au too high, so any transitions from them begin too low, in a true metal by some tenths of an eV.", "The lowest plasmon is taken as the first energy at which ε₁ rises through zero with an ε₂ under 2, or under 5 if that zero is sharp."], "values": {"unscreened_plasma_energy_of_free_electrons_eV": 7.8, "least_unscreened_plasma_energy_over_polarisations_eV": 7.23, "polarisation_of_plasmon_and_onset": "along c", "lowest_plasmon_eV": null, "interband_onset_eV": null, "reflectance_percent": {"450 nm": 52, "550 nm": 65, "633 nm": 69, "650 nm": 70}, "permittivity_at_633_nm": {"ε1": -10, "ε2": 9.6}, "interband_ε2": {"0.5 eV": 61, "0.75 eV": 22, "1 eV": 10, "1.25 eV": 5.5, "1.5 eV": 3.3, "2 eV": 8.9, "3 eV": 7.5, "5 eV": 5.0}, "plasmonic_quality_−ε1/ε2_at_633_nm": 1.1, "colour_CIELAB": {"L*": 84, "a*": 0, "b*": 11, "C*": 11}, "sunlight_absorbed_by_an_opaque_piece_percent": 22, "daylight_through_a_10_nm_film_percent": 39, "width_of_hyperbolic_range_eV": 0.0, "absorption_of_a_small_sphere_in_water_um2_per_um3": {"400 to 700 nm": 28, "700 to 1350 nm": 2.0}, "mean_interband_ε2_from_800_to_2500_nm": 16}, "structure": {"cell": {"a": 5.336, "b": 3.82, "c": 7.993}, "sites": [["Cu", "4c", 0.1121, 0.25, 0.2464], ["Cu", "4c", 0.1282, 0.25, 0.9207], ["Au", "4c", 0.1384, 0.25, 0.5923]], "relaxed_in": "r²SCAN", "starting_structure": "a calculated one from the Alexandria database"}, "ground_state": {"method": "r²SCAN", "program": "dft", "energy_above_hull_meV_per_atom": 8, "magnetic_order": "none"}, "notes_on_the_results": {"notes": ["The free electrons' plasma energy is 7.80 eV (7.2 along a, 8.0 along b and 8.2 along c). The plasmon is given for light polarised along c, where the crystal conducts best. That polarisation's ε₁ first rises through zero at 8.41 eV, but with an ε₂ of 2.7 that is too damped to count as a plasmon. With such a loss a zero counts only if its width is under a fifth of its energy, and this one's width is 7.98 eV. That polarisation has no plasmon up to 22 eV.", "Up to 8 eV, the mean ε₂ of the transitions between bands has a local peak of 8.8 at 2.0 eV. For light polarised along c, the ε₂ of the transitions between bands is already over 1 at 0.3 eV, the lowest energy that is looked at, so no onset is given.", "The absorption of a small sphere of it in water has no strong, clear peak between 0.5 and 5 eV, but rises to 89 μm² per μm³ by 5 eV. The sphere's plasmon needs ε₁ near −3.5 and a small ε₂."]}, "run_times": {"this_property": ["r²SCAN single point with independent-particle optics (12 atoms, 360 k-points, 90-point k-mesh for the optics, 167 bands, k·p interpolation between the k-points): 71 s on 4 vCPUs (AMD EPYC)."]}}